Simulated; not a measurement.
{"formula": "ScRh3", "space_group": "P6_3/mmc", "property": "plasma frequency and Fermi velocity", "method": {"name": "r²SCAN", "program": "The DFT code and BoltzTraP2 26.3.1", "known_error": "In our tests on 28 metals, its plasma frequencies missed the measured ones by 13% in the median and were mostly too high, most of all in the magnets Fe and FeSn, at 1.7 and 2.6 times the measured."}, "notes": ["BoltzTraP2 interpolated the bands from 915 irreducible k-points. The sums over the Fermi surface are at 300 K, without spin–orbit coupling. The plasma frequency is Drude's, unscreened. All electrons are taken to have one mean free path λ, which isn't calculated. Correlations that make electrons heavier are left out."], "structure": {"cell": {"a": 5.557, "c": 4.448}, "sites": [["Sc", "2c", "1/3", "2/3", 0.25], ["Rh", "6h", 0.8368, 0.6736, 0.25]], "relaxed_in": "r²SCAN", "starting_structure": "a calculated one from the Alexandria database"}, "values": {"plasma_frequency_eV": 4.97, "rms_fermi_velocity_1e5_m_per_s": 4.76, "resistivity_times_mean_free_path_1e-16_ohm_m2": 10.2, "lowest_plasma_frequency_eV": 4.91, "highest_plasma_frequency_eV": 5.0, "resistivity_times_mean_free_path_along_best_axis_1e-16_ohm_m2": 9.46, "resistivity_times_mean_free_path_along_worst_axis_1e-16_ohm_m2": 10.6}, "ground_state": {"method": "r²SCAN", "program": "dft", "energy_above_hull_meV_per_atom": 28, "magnetic_order": "none"}, "notes_on_the_results": {"notes": ["The plasma frequency is 5.00 eV in the ab plane and 4.91 along c, with a root mean square of 4.97. On their own k-mesh, these sums have 0.62 states per eV and atom at the Fermi level.", "The resistivity times λ is 10.6 × 10⁻¹⁶ Ω m² in the ab plane and 9.46 along c, with a harmonic mean of 10.2.", "The remaining notes are on the crystal's structure and ground state.", "The crystal lies 28 meV per atom above another structure of this formula, a measured one (COD 2310176) in space group Pm-3m."]}, "run_times": {"this_property": ["r²SCAN single point with band energies, 2 runs (8 atoms, 441 k-points): 13 s (bands at 72 k-points) and 25 s (bands at 152 k-points) on 4 vCPUs (Intel Xeon).", "r²SCAN single point with band energies, 5 runs (8 atoms, 441 k-points): from 10 s (bands at 320 k-points) to 27 s (bands at 915 k-points) on 16 vCPUs (Intel Xeon), summing to 80 s.", "BoltzTraP2, band interpolation and Boltzmann transport, 4 runs (8 atoms): from 6 s (9 bands, 72 irreducible k-points) to 16 s (9 bands, 915 irreducible k-points) on 4 vCPUs (AMD EPYC), summing to 38 s.", "Together these used 26 vCPU-minutes."]}}